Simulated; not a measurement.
{"formula": "Rb3BaZn2F9", "space_group": "P-3m1", "property": "orbital make-up of the electronic states", "method": {"name": "r²SCAN, with Löwdin's projections of the states", "program": "our DFT code", "known_error": "In our tests on 61 crystals, our DFT code and VASP agreed within 0.05 eV on a centre and 1 point on a share nine times in ten, but another choice of orbitals often changes a share by 10 to 60% of itself, and typically moves a centre by 0.1 eV, or by 0.3 for an early metal's d and 0.7 for a metal's p."}, "notes": ["Our DFT code projects the states on free atoms' orbitals, made orthogonal by Löwdin's method, and our own script averages over energy, so counts and shares are approximate.", "A shell's centre is the mean energy of the middle 80% of its filled states, over all its element's atoms, and its marks are the means around their 10% and 90% points. Its count includes its share of the bonds, so a formally empty shell has one too.", "What a shell has below the lowest energy that is counted, as in the 2s bands of N, O and F, is left out, so its count can be short.", "In our tests against measurement (in arXiv:1505.05245 and arXiv:2007.11150), r²SCAN put the d states of Zn and Cd 1.6 to 3.2 eV too high.", "The shares of the highest filled and the lowest empty state are means over any states that are degenerate with them. Those within 0.3 eV can differ, since a flatter band nearby can outweigh that state.", "The empty d shell of Ba is projected on for the shares, and not for the counts.", "The d shell of Ba is wide enough to take in part of the neighbours' states, so its weight in the filled states can be too high.", "These states are calculated without spin–orbit coupling, which would split Ba 5p and Rb 4p.", "The remaining notes are on the crystal's structure and ground state.", "The gap of a halide in r²SCAN is typically 25 to 35% too narrow, by our tests."], "caution": "Some of these results are doubtful; see the notes after them.", "values": {"filled_shells": {"Rb 4p": {"electrons_per_atom": 6.0, "centre_eV": -8.15, "lower_mark_eV": -8.4, "upper_mark_eV": -7.7}, "Ba 5p": {"electrons_per_atom": 5.9, "centre_eV": -9.72, "lower_mark_eV": -9.8, "upper_mark_eV": -7.4}, "Zn 3d": {"electrons_per_atom": 10.0, "centre_eV": -3.0, "lower_mark_eV": -4.2, "upper_mark_eV": -0.9}, "F 2p": {"electrons_per_atom": 5.8, "centre_eV": -2.1, "lower_mark_eV": -4.0, "upper_mark_eV": -1.1}}, "shares_within_0.3_eV_of_the_valence_band_top_percent": {"F 2p": 60, "Zn 3d": 37, "Ba 5d": 1, "the rest": 2}, "shares_within_0.3_eV_of_the_conduction_band_bottom_percent": {"Ba 5d": 5, "F 2p": 4, "the rest": 91}, "shares_of_the_highest_filled_state_percent": {"F 2p": 62, "Zn 3d": 34, "the rest": 3}, "shares_of_the_lowest_empty_state_percent": {"Ba 5d": 4, "F 2p": 3, "the rest": 93}}, "structure": {"cell": {"a": 6.026, "c": 8.152}, "sites": [["Rb", "1a", 0, 0, 0], ["Rb", "2d", "1/3", "2/3", 0.2732], ["Ba", "1b", 0, 0, 0.5], ["Zn", "2d", "1/3", "2/3", 0.8532], ["F", "3e", 0.5, 0, 0], ["F", "6i", 0.1768, 0.8232, 0.7119]], "relaxed_in": "r²SCAN", "starting_structure": "a calculated one from the Alexandria database"}, "ground_state": {"method": "r²SCAN", "program": "our DFT code", "energy_above_hull_meV_per_atom": 60, "magnetic_order": "none"}, "notes_on_the_results": {"notes": ["Energies are from the valence-band top, and states are counted down to −12 eV, or −17 for Rb 4p, Ba 5p and Zn 3d. A shell may have gaps between its marks, so its centre is a mean and needn't be a level. Weight in a distant band can pull a mark far out, and the centre too.", "The highest energy at which Rb 4p holds most of the states is −7.66 eV, and the next band begins 2.75 eV above that. The highest energy at which Ba 5p holds most of the states is −9.56 eV, and the next band begins 1.00 eV above that.", "The rest of the states lies in shells that aren't named, such as most elements' outer s, or in no orbital, as between the atoms. At the conduction-band bottom it is so large that the named shells are a poor description. Most metals' empty p shells aren't projected on, so their neighbours' counts and shares take in part of that weight."]}, "run_times": {"this_property": ["Our DFT code, r²SCAN single point with density of states, 2 runs (15 atoms, 75 k-points, 847-point k-mesh for the density of states): 14 to 16 s each on 16 vCPUs (Intel Xeon).", "Of these, the runs added for the analysis of the shells (methods run: r²SCAN) used 3.7 vCPU-minutes.", "Of these, the runs added for the analysis of the band edges (methods run: r²SCAN) used 4.3 vCPU-minutes.", "A calculation may also rest on runs that weren't added for it."]}}